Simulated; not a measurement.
{"material": "amorphous Si₅₅K₃₀Na₁₅ oxide", "nominal_atomic_percent": {"K": 12.9, "Na": 6.45, "O": 56.99, "Si": 23.66}, "how_its_cells_were_made": "The learned potential PET-MAD-S 1.6 cooled 6 melts of about 102 atoms (starting temperature 3600 to 4100 K) at 80 to 90 K/ps, with its pressure corrected to DFT's, to 45% of their starting temperature, and then to 300 K in a few ps. VASP, in r²SCAN+rVV10 without spin, then relaxed each glass's atoms and volume at 0 K. Springs kept the hot anions from pairing. So fast a quench leaves more disorder than a real glass has, and the composition may really crystallise or unmix.", "cell": "Number 4 of 6. One cell's values scatter about the glass's.", "atoms_in_the_cell": {"K": 12, "Na": 6, "O": 57, "Si": 24}, "structure": {"method": "A learned potential's quench, last relaxed in r²SCAN+rVV10 by our DFT code.", "cubic_cell_side_angstrom": 11.547, "positions_angstrom": {"K": [[2.14, 5.28, 0.8], [0.44, 1.94, 7.38], [0.26, 9.62, 1.59], [10.07, 0.98, 1.29], [8.68, 8.54, 11.18], [3.82, 2.53, 5.45], [9.23, 0.23, 8.71], [5.62, 10.92, 1.89], [0.37, 8.2, 9.35], [11.26, 10.56, 5.67], [7.12, 11.5, 6.05], [6.89, 3.21, 7.6]], "Na": [[3.64, 8.28, 6.74], [6.35, 6.43, 6.89], [6.82, 9.33, 8.19], [9.12, 4.74, 10.95], [3.7, 5.4, 6.16], [2.82, 11.45, 7.63]], "O": [[10.18, 2.27, 3.63], [10.79, 10.38, 10.65], [4.39, 6.56, 8.02], [4.04, 9.7, 11.42], [7.85, 5.05, 8.9], [10.8, 7.87, 6.94], [0.01, 6.06, 5.25], [5.9, 8.6, 6.11], [9.8, 6.7, 9.73], [4.14, 7.17, 10.68], [1.06, 6.89, 2.97], [0.93, 6.0, 7.76], [10.87, 3.4, 5.57], [8.47, 7.81, 2.58], [11.54, 1.31, 10.04], [1.81, 10.89, 10.72], [2.58, 5.42, 9.64], [4.66, 9.83, 4.07], [7.91, 5.63, 4.15], [6.72, 0.07, 8.74], [0.85, 0.46, 2.12], [5.1, 4.8, 9.92], [3.68, 0.68, 0.43], [4.8, 1.31, 7.39], [0.65, 11.0, 8.36], [9.08, 8.19, 5.05], [0.62, 4.31, 3.38], [8.94, 9.86, 7.11], [5.43, 5.6, 1.72], [8.3, 7.34, 7.55], [3.05, 0.18, 3.71], [5.6, 8.17, 1.13], [7.17, 9.64, 3.94], [3.46, 7.15, 2.3], [5.82, 4.48, 5.43], [6.3, 8.78, 10.22], [9.48, 1.21, 6.17], [2.8, 2.31, 2.28], [8.08, 3.18, 5.11], [10.78, 3.36, 0.04], [1.81, 2.6, 11.34], [6.69, 3.65, 2.94], [1.25, 1.95, 4.34], [5.57, 2.18, 9.86], [5.72, 7.44, 3.66], [10.23, 5.92, 2.91], [4.1, 11.52, 9.49], [0.62, 3.76, 9.31], [2.66, 10.2, 5.89], [6.68, 3.72, 0.22], [8.07, 5.44, 1.54], [2.93, 7.07, 4.95], [4.19, 3.27, 0.33], [9.96, 5.41, 7.33], [2.43, 3.86, 7.34], [9.71, 10.12, 3.18], [2.21, 9.19, 3.44]], "Si": [[8.96, 6.09, 8.51], [0.38, 11.23, 9.91], [0.34, 2.8, 10.62], [3.39, 11.07, 10.86], [0.03, 3.01, 4.14], [1.91, 1.13, 3.03], [6.68, 4.57, 1.6], [1.68, 4.69, 8.46], [3.1, 10.22, 4.39], [2.46, 7.56, 3.55], [5.36, 0.86, 8.81], [3.07, 2.17, 0.68], [7.04, 4.26, 4.45], [0.08, 5.83, 3.68], [9.53, 2.44, 5.2], [5.38, 3.48, 10.77], [4.11, 6.03, 9.47], [5.07, 7.1, 2.22], [5.87, 8.81, 4.56], [8.7, 9.04, 3.69], [9.22, 8.38, 6.68], [11.2, 6.28, 6.81], [5.08, 8.44, 11.12], [8.66, 6.23, 2.85]]}}, "density": {"method": "The volume that VASP's r²SCAN+rVV10 gave after the learned potential's quench.", "known_error": "It was 4% from the measured density (root mean square) in 45 oxide glasses and dense films.", "g_per_cm3": 2.37}, "thermal_conductivity": {"method": "Calculated by the harmonic theory of Allen and Feldman, in r²SCAN+rVV10 without spin, by our plane-wave PAW DFT code. That relaxed the cell's atoms again at its volume, to 0.003 eV/Å, and found its force constants by perturbation theory, at 500 eV and Γ. They were interpolated to 4×4×4 wavevectors, with the long-ranged forces of the Born charges. A mode's diffusivity sums its couplings to the others by the heat flux, and we gave that sum's delta function a Gaussian's standard deviation of 1.2 meV, which is four spacings of the lower half of the modes. The modes have Bose–Einstein statistics, and the structure is frozen at every temperature. Anharmonicity, the long free paths of sound waves, any electrons' heat and a film's interfaces are left out.", "known_error": "It usually reads low, and it failed its check on films. For about 55 bulk oxide glasses at room temperature, it gave a median 0.8 of the measured value, and 0.65 to 1.1 for eight in ten. About a quarter of those were measured as diffusivities, which we multiplied by our own heat capacities. For 19 oxide and nitride films the median was 0.8 too, but that range was 0.5 to 1.6, and it predicted the changes between one laboratory's films no better than assuming none. In–Zn and In–Ga–Zn oxides read 0.45 to 0.75, and no oxide of Hf or Zr could be checked. Other temperatures are nearly unchecked, and the cold values can be much lower still, as Si₃N₄'s was at 100 K.", "at_300_k_w_per_m_k": 0.654, "along_x_y_and_z_at_300_k_w_per_m_k": [0.685, 0.725, 0.552], "by_temperature_w_per_m_k": {"100 K": 0.387, "150 K": 0.496, "200 K": 0.566, "250 K": 0.616, "300 K": 0.654, "400 K": 0.706, "500 K": 0.739, "600 K": 0.761}}, "dielectric_response": {"method": "Perturbation theory in r²SCAN+rVV10 by our DFT code, on a shifted 2×2×2 mesh, with the ions' part from the harmonic modes at Γ. One soft mode can dominate that part in a cell.", "known_error": "These weren't themselves checked against measurements. In 356 oxide cells both constants were a median 2% above those of a method in VASP, whose static constant erred by about 25% against measured oxides. That one was 1.6 to 1.8 times too high for five of nine films with much La or Zr, and only 0.4 to 0.6 of the four highest measured constants, those of Nb₂O₅, SrTa₂O₆, LaLuO₃ and a bismuth borate.", "electronic_dielectric_constant": 2.24, "static_dielectric_constant": 6.72, "mean_born_charges_e": {"K": 1.16, "Na": 1.04, "O": -1.61, "Si": 2.99}}, "run_times": ["r²SCAN+rVV10 relaxation, perturbation theory with a field and Allen–Feldman sums in our DFT code (99 atoms): 592 s on 16 vCPUs (AMD EPYC)."]}